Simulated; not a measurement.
{"formula": "K3U2ZrO9", "space_group": "P3m1", "property": "Bader charges", "method": {"name": "r²SCAN+U (U = 1 eV on uranium), with Bader's analysis of the density", "program": "our DFT code", "known_error": "In our tests on over 100 crystals, our DFT code's and VASP's mean charges of an element differed by 0.01 e in the median, and by about 0.3 e at most, in perchlorates, where our DFT code's match a calculation with all the electrons."}, "notes": ["Sites are numbered by element in the order of the structure's list, and are given only where an element's atoms differ by 0.05 e or more.", "A Bader charge is not an oxidation state: in a salt it's usually smaller, and in an alloy it also counts how the atoms share the space.", "Our own script averages the atoms' charges, and gives any maximum of the density on a bond between two like atoms of a non-metal or metalloid to those atoms.", "The values leave out spin–orbit coupling.", "The remaining notes are on the crystal's structure and ground state.", "The ground state's moments on uranium are the spins alone, without the orbital moments that spin–orbit coupling brings. The real moments on uranium, and their order, may be quite different, or they may vanish.", "In our tests on UO₂, CeO₂ and CeF₃, the gap in r²SCAN+U was about 1 to 3 eV too narrow (against the measured gaps in Chen and Kaltsoyannis, J. Phys. Chem. C 126, 11426, 2022; Lukens et al., Chemical Science, 2023; and Itoh et al., Journal of Luminescence, 2009).", "With spin–orbit coupling a gap in r²SCAN+U is usually too narrow, so it needn't be nearer the real one than the gap without.", "r²SCAN+U can choose the wrong magnetic order, or give one to a crystal that really has none.", "With a U, an order of the f orbitals can distort a crystal far more than it really does."], "caution": "The crystal's structure or ground state is in some doubt; see the notes after the results.", "values": {"mean_charges_e": {"K": 0.85, "U": 2.93, "Zr": 2.68, "O": -1.23}, "charges_of_unlike_sites_e": {"U1": 2.84, "U2": 3.02, "O1": -1.19, "O2": -1.23, "O3": -1.28}, "mean_basin_volumes_Å3": {"K": 17.7, "U": 14.6, "Zr": 10.2, "O": 15.0}}, "structure": {"cell": {"a": 5.982, "c": 7.337}, "sites": [["K", "1a", 0, 0, 0], ["K", "1b", "1/3", "2/3", 0.3264], ["K", "1c", "2/3", "1/3", 0.6634], ["U", "1a", 0, 0, 0.488], ["U", "1b", "1/3", "2/3", 0.8366], ["Zr", "1c", "2/3", "1/3", 0.1669], ["O", "3d", 0.1697, 0.8303, 0.6666], ["O", "3d", 0.4988, 0.5012, 0.9941], ["O", "3d", 0.8317, 0.1683, 0.3252]], "relaxed_in": "r²SCAN+U (U = 1 eV on uranium)", "starting_structure": "a calculated one from the Alexandria database"}, "ground_state": {"method": "r²SCAN+U", "program": "our DFT code", "energy_above_hull_meV_per_atom": 5, "magnetic_order": "ferromagnetic", "kind_of_order_is_decided_in_this_method": false}, "notes_on_the_results": {"notes": ["The remaining notes are on the crystal's structure and ground state.", "The crystal's relaxation began in space group P-3m1 with 15 atoms in the primitive cell, and didn't keep that symmetry.", "The magnetic order is undecided, since the lowest states are too close to rank with confidence."]}, "run_times": {"this_property": ["Our DFT code, r²SCAN+U single point with Bader charges (15 atoms, 240 k-points, spin-polarised): 74 s on 16 vCPUs (Intel Xeon)."]}}